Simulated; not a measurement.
{"formula": "SrCa2AuN", "space_group": "P4/mmm", "property": "plasma frequency and Fermi velocity", "method": {"name": "r²SCAN", "program": "The DFT code and BoltzTraP2 26.3.1", "known_error": "In our tests on 28 metals, its plasma frequencies missed the measured ones by 13% in the median and were mostly too high, most of all in the magnets Fe and FeSn, at 1.7 and 2.6 times the measured."}, "notes": ["BoltzTraP2 interpolated the bands from 168 irreducible k-points. The sums over the Fermi surface are at 300 K, without spin–orbit coupling. The plasma frequency is Drude's, unscreened. All electrons are taken to have one mean free path λ, which isn't calculated. Correlations that make electrons heavier are left out."], "values": {"plasma_frequency_eV": 3.32, "rms_fermi_velocity_1e5_m_per_s": 4.58, "resistivity_times_mean_free_path_1e-16_ohm_m2": 22.6, "lowest_plasma_frequency_eV": 3.28, "highest_plasma_frequency_eV": 3.41, "resistivity_times_mean_free_path_along_best_axis_1e-16_ohm_m2": 21.8, "resistivity_times_mean_free_path_along_worst_axis_1e-16_ohm_m2": 23.1}, "structure": {"cell": {"a": 4.789, "c": 5.22}, "sites": [["Sr", "1a", 0, 0, 0], ["Ca", "2e", 0, 0.5, 0.5], ["Au", "1c", 0.5, 0.5, 0], ["N", "1b", 0, 0, 0.5]], "relaxed_in": "r²SCAN", "starting_structure": "a calculated one from the Alexandria database"}, "ground_state": {"method": "r²SCAN", "program": "dft", "energy_above_hull_meV_per_atom": 95, "magnetic_order": "none"}, "notes_on_the_results": {"notes": ["The plasma frequency is 3.28 eV in the ab plane and 3.41 along c, with a root mean square of 3.32. On their own k-mesh, these sums have 0.48 states per eV and atom at the Fermi level.", "The resistivity times λ is 23.1 × 10⁻¹⁶ Ω m² in the ab plane and 21.8 along c, with a harmonic mean of 22.6.", "The remaining notes are on the crystal's structure and ground state.", "Spin–orbit coupling takes the ground state's density of states at the Fermi level from 0.48 to 0.37 per eV per atom."]}, "run_times": {"this_property": ["r²SCAN single point with band energies, 3 runs (5 atoms, 360 k-points): from 13 s (bands at 70 k-points) to 17 s (bands at 320 k-points) on 4 vCPUs (Intel Xeon), summing to 43 s.", "BoltzTraP2, band interpolation and Boltzmann transport, 2 runs (5 atoms, 3 bands): 7 s (168 irreducible k-points) and 8 s (70 irreducible k-points) on 4 vCPUs (AMD EPYC).", "Together these used 3.9 vCPU-minutes."]}}